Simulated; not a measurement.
{"title": "On amorphous HfF₄, one Hf atom takes 1 Cl in exchange for the surface's halide", "sort": "ligand exchange", "process": "A model of a step in thermal atomic layer etching. Materials and reagents are varied systematically, so this pair needn't be a known or workable etch.", "surface": "amorphous HfF₄. The reacting atom is one of the top Hf atoms, chosen for its low coordination. It starts with 6 F as neighbours, of which 2 F are terminal.", "notation": "Each energy is that of its equation's right side less the left, so it's negative where energy is released. What isn't in square brackets is a gas.", "series": [{"series": "On fluorides and fluorinated surfaces, a metal atom takes 1 Cl in exchange for the surface's halide", "what_changes": "the surface", "here": "amorphous HfF₄"}, {"series": "On surfaces of HfF₄, a metal atom takes 1 Cl in exchange for the surface's halide", "what_changes": "the face or the site", "here": "amorphous HfF₄"}, {"series": "On amorphous HfF₄, one Hf atom takes 1 of an anionic ligand in exchange for the surface's halide", "what_changes": "the ligand", "here": "Cl"}, {"series": "On amorphous HfF₄, one Hf atom takes one Cl after another", "what_changes": "their number", "here": 1}], "method": {"slab": "The slab is the lowest of 16 melts that were quenched within about 25 ps by the learned potential PET-MAD with D3(BJ). Both its sides were relaxed in r²SCAN+rVV10 before its lowest atoms were held. For this record DFT relaxed all but the 41 held atoms of the slab's 105 (Hf₂₁F₈₄), in a periodic cell of 11.80 by 11.80 Å at 90° (1.39 nm²) that is 30 Å high.", "dft": "Plane-wave PAW DFT in our DFT code, with a cutoff of 570 eV (around which the plane waves fade out), the Γ point alone, Gaussian smearing of 0.02 eV and a dipole correction. Each gas is one molecule in a box, at the same cutoff. Structures were converged on r²SCAN+rVV10's own forces, to 0.03 eV/Å unless a doubt says otherwise, by our optimiser, in which a learned potential only chooses the next point. Each energy is then a single point with a search for lower electronic states, magnetic ones included. The values in HSE06-D3(BJ), rev-vdW-DF2, RPBE and ωB97M-V are such single points on r²SCAN+rVV10's structures, and not those methods' own minima or saddles. RPBE has no dispersion term, so can put a state that dispersion binds, as it does a large adsorbed molecule, far too high.", "search": "Each changed surface was searched with the potential PET-MAD-S 1.6, learned from r²SCAN without spin, with D3(BJ) added, in 144 to 480 relaxations from random starts, short hot dynamics, ligands placed anew and hops of anions. Only forms in which every ligand is whole and bonded to the reacting atom, and no other metal atom has moved by over 1.6 Å, were counted. Those counts include a deeper search, from new starts and with more moves of anions, for the surface without its Hf atom and 4 F. Molecules' shapes and spins were searched with the learned potential OrbMol-v2. DFT relaxed the lowest one or few of each, and its own lowest is given. A lower form may exist."}, "known_errors": ["This sort missed our check against the temperatures at which chlorosilanes and TiCl₄ begin to etch fluoride powders, which tests only an order. Over 17 cases, the energy of an atom's whole removal from one flat face in r²SCAN+rVV10 put 28 of 38 like pairs (74%) in the measured order, where the mark was 75% and chance gives 50%. Those cases rest on seven slabs, and no other ligand or sort of surface was tested.", "A search with twice the effort and another seed led DFT to a form of one of the changed surfaces over 0.1 eV lower in 11 of 46 repeated cases (by up to 1.33 eV). Those repeats were made without any deeper search. On halides, slabs with 1.5 to 2.1 times the atoms changed 12 cases' energies by 0.076 eV on average (2.1% of their mean size), and by at most 0.22. VASP, on the same structures and where it found the same total moments, changed 26 cases' energies by 0.035 eV on average (1.3% of their mean size), and by at most 0.18. A finer k-mesh changed 24 cases' energies by 0.007 eV on average (0.2% of their mean size), and by at most 0.08.", "With two or more ligands on the atom, one search alone can miss a far lower form. ", "Molecules and crystals passed our check of the changes between like cases, against measured or tabulated enthalpies, which include the vibrations that these energies lack. r²SCAN+rVV10's mean errors, with their shares of the enthalpies' mean size, were 0.17 eV (5%) for 19 sublimations of halides, 0.10 eV (9%) for 13 gaseous dimers and adducts, 0.31 eV (33%) for 9 gas reactions that each exchange two to four F for Cl (half of it from InF₃ alone) and 0.33 eV (35%) for 4 reactions that form gaseous acetylacetonates. In the first two groups its values mostly lie above the enthalpies. On r²SCAN+rVV10's structures the four shares were 4, 8, 50 and 52% in HSE06-D3(BJ); 11, 10, 39 and 46% in rev-vdW-DF2; 43, 42, 41 and 53% in RPBE; 4, 5, 35 and 24% in ωB97M-V.", "Energies are electronic ones, extrapolated to no smearing, with no zero-point, thermal or entropy terms and no spin–orbit coupling. They hold for this slab and coverage, and the slab's size wasn't varied for this case.", "These are differences between minima. No barrier was calculated, nor any decomposition of the ligands, and each gas is the one written molecule, though some would condense or form larger ones."], "doubts": ["An amorphous surface has many unlike sites, and this is one site of one small model."], "values": [{"quantity": "energy to take up the last ligand from its acid", "definition": "[the starting surface] + HCl → [the surface with 1 Cl on its Hf atom and 1 F fewer] + HF", "eV": {"r²SCAN+rVV10": 0.19, "HSE06-D3(BJ)": 0.1, "rev-vdW-DF2": 0.21, "RPBE": 0.33, "ωB97M-V": 0.17}, "agreement": "The 4 methods with dispersion agree on the sign, and span 0.11 eV, or 58% of r²SCAN+rVV10's value. RPBE, without dispersion, has the same sign as r²SCAN+rVV10."}, {"quantity": "energy for the atom to leave with its ligands", "definition": "[the surface with 1 Cl on its Hf atom and 1 F fewer] → [the surface without its Hf atom and 4 F] + HfF₃Cl", "eV": {"r²SCAN+rVV10": 2.99, "HSE06-D3(BJ)": 2.75, "rev-vdW-DF2": 2.22, "ωB97M-V": 3.06}}, {"quantity": "energy for the atom to leave as its plain halide", "definition": "[the starting surface] → [the surface without its Hf atom and 4 F] + HfF₄", "eV": {"r²SCAN+rVV10": 3.0, "HSE06-D3(BJ)": 2.72, "rev-vdW-DF2": 2.23, "ωB97M-V": 3.05}}, {"quantity": "energy of the whole removal from this site", "definition": "[the starting surface] + HCl → [the surface without its Hf atom and 4 F] + HfF₃Cl + HF", "eV": {"r²SCAN+rVV10": 3.18, "HSE06-D3(BJ)": 2.85, "rev-vdW-DF2": 2.43, "ωB97M-V": 3.23}}, {"quantity": "energy to take up the last ligand from another reagent", "definition": "[the starting surface] + SiCl₄ → [the surface with 1 Cl on its Hf atom and 1 F fewer] + SiFCl₃", "eV": {"r²SCAN+rVV10": -0.36, "HSE06-D3(BJ)": -0.33, "rev-vdW-DF2": -0.26, "RPBE": -0.13, "ωB97M-V": -0.35}, "agreement": "The 4 methods with dispersion agree on the sign, and span 0.10 eV, or 28% of r²SCAN+rVV10's value. RPBE, without dispersion, has the same sign as r²SCAN+rVV10."}, {"quantity": "energy of the whole removal from this site by that reagent", "definition": "[the starting surface] + SiCl₄ → [the surface without its Hf atom and 4 F] + HfF₃Cl + SiFCl₃", "eV": {"r²SCAN+rVV10": 2.63, "HSE06-D3(BJ)": 2.41, "rev-vdW-DF2": 1.95, "ωB97M-V": 2.71}}], "states": {"about": "All of these are r²SCAN+rVV10's, unless a key names another method. An atom's number is its place in the cell, and a bonded neighbour is any atom within about 1.3 times the sum of the covalent radii. A slab's gap and edges are those of the whole thin slab at its k-points, surface states and underside included, so they aren't the material's own. Where a molecule has no bound empty level, its LUMO is a state of its box. The dipole is the whole cell's, and is positive where its positive end is on top. Numbers differ from state to state. Positions are those of the reacting atom, its ligands and their bonded neighbours, or of the atoms around a vacancy, with the vacuum along +z.", "each": [{"state": "the starting surface", "formula": "Hf₂₁F₈₄", "bonded_neighbours_Å": {"Hf101": "F58 1.88, F29 1.88, F81 2.06, F43 2.08, F40 2.08, F64 2.14"}, "bonds_that_tie_it_to_the_surface_Å": {"Hf101": [2.06, 2.08, 2.08, 2.14]}, "bader_charges_e": {"Hf101": 2.89}, "gap_eV": {"r²SCAN+rVV10": 6.51, "HSE06-D3(BJ)": 8.09}, "band_edges_from_the_vacuum_eV": {"r²SCAN+rVV10": {"highest_filled": -10.42, "lowest_empty": -3.9}, "HSE06-D3(BJ)": {"highest_filled": -11.54, "lowest_empty": -3.45}}, "dipole_e_Å": 0.31, "positions_Å": "F29 11.54 6.23 16.30; F40 10.16 8.56 15.70; F43 10.86 7.35 13.63; F58 8.60 5.91 16.45; F64 8.46 6.97 13.86; F81 10.44 4.86 14.20; Hf101 9.96 6.53 15.32"}, {"state": "the surface with 1 Cl on its Hf atom and 1 F fewer", "formula": "Hf₂₁ClF₈₃", "other_starts_relaxed_by_dft_lie_higher_by_eV": [0.04, 0.25, 0.25], "bonded_neighbours_Å": {"Hf100": "F29 1.88, F80 2.06, F43 2.07, F40 2.08, F63 2.13, Cl105 2.31"}, "bonds_that_tie_it_to_the_surface_Å": {"Hf100": [2.06, 2.07, 2.08, 2.13]}, "ligands'_bonds_to_metal_atoms_Å": ["Cl: Cl105–Hf100 2.31"], "rise_from_its_starting_place_Å": 0.0, "bader_charges_e": {"Hf100": 2.8, "Cl105": -0.6}, "gap_eV": {"r²SCAN+rVV10": 5.26, "HSE06-D3(BJ)": 6.4}, "band_edges_from_the_vacuum_eV": {"r²SCAN+rVV10": {"highest_filled": -9.15, "lowest_empty": -3.89}, "HSE06-D3(BJ)": {"highest_filled": -9.82, "lowest_empty": -3.43}}, "dipole_e_Å": 0.32, "positions_Å": "F29 11.60 6.28 16.21; F40 10.16 8.56 15.69; F43 10.86 7.35 13.63; F63 8.47 6.97 13.87; F80 10.44 4.87 14.19; Hf100 9.97 6.53 15.31; Cl105 8.39 5.73 16.80"}, {"state": "HCl", "formula": "HCl", "bonded_neighbours_Å": {"H1": "Cl2 1.28"}, "bader_charges_e": {"H1": 0.29, "Cl2": -0.29}}, {"state": "HF", "formula": "HF", "bonded_neighbours_Å": {"H1": "F2 0.92"}, "bader_charges_e": {"H1": 0.72, "F2": -0.72}}, {"state": "the surface without its Hf atom and 4 F", "formula": "Hf₂₀F₈₀", "other_starts_relaxed_by_dft_lie_higher_by_eV": [0.06, 0.06, 0.12, 0.28], "bonded_neighbours_Å": {"F39": "Hf86 2.06, Hf93 2.19", "F60": "Hf91 1.89", "Hf86": "F40 1.87, F39 2.06, F75 2.07, F38 2.09, F29 2.10, F41 2.11, F4 2.19", "Hf85": "F17 2.03, F23 2.03, F69 2.04, F49 2.05, F10 2.07, F77 2.08, F63 2.14", "Hf91": "F60 1.89, F30 1.95, F72 2.06, F28 2.10, F66 2.12, F59 2.15, F26 2.18", "F54": "Hf88 1.89", "F77": "Hf85 2.08, Hf99 2.17", "Hf88": "F34 1.89, F54 1.89, F79 2.11, F19 2.13, F64 2.19, F72 2.19, F8 2.30"}, "gap_eV": {"r²SCAN+rVV10": 6.17, "HSE06-D3(BJ)": 7.77}, "dipole_e_Å": 0.2, "positions_Å": "F39 10.83 -3.71 14.05; F54 17.35 -6.09 15.37; F60 8.37 -4.95 13.74; F77 12.93 -8.37 13.70; Hf85 11.38 -7.84 12.42; Hf86 11.46 -1.85 14.67; Hf88 15.67 -5.58 14.66; Hf91 7.07 -4.49 12.45"}, {"state": "HfF₃Cl", "formula": "HfClF₃", "bonded_neighbours_Å": {"Hf1": "F3 1.88, F4 1.88, F2 1.88, Cl5 2.32"}, "bader_charges_e": {"Hf1": 2.69, "F2": -0.69, "F3": -0.69, "F4": -0.69, "Cl5": -0.63}, "homo_lumo_gap_eV": {"r²SCAN+rVV10": 7.18, "HSE06-D3(BJ)": 8.22}, "positions_Å": "Hf1 7.40 7.93 7.47; F2 7.18 8.09 9.33; F3 6.35 6.49 6.87; F4 6.77 9.51 6.66; Cl5 9.63 7.58 6.95"}, {"state": "HfF₄", "formula": "HfF₄", "bonded_neighbours_Å": {"Hf1": "F5 1.89, F2 1.89, F4 1.89, F3 1.89"}, "bader_charges_e": {"Hf1": 2.78, "F5": -0.69}}, {"state": "SiCl₄", "formula": "SiCl₄", "bonded_neighbours_Å": {"Si1": "Cl3 2.02, Cl2 2.02, Cl5 2.02, Cl4 2.02"}, "bader_charges_e": {"Si1": 3.03, "Cl5": -0.76}}, {"state": "SiFCl₃", "formula": "SiCl₃F", "bonded_neighbours_Å": {"Si1": "F2 1.57, Cl3 2.01, Cl4 2.01, Cl5 2.01"}, "bader_charges_e": {"Si1": 3.14, "F2": -0.86, "Cl5": -0.76}}]}, "run_times": ["r²SCAN+rVV10 relaxation in our DFT code, with the learned potential PET-MAD choosing the steps, 15 runs (100 to 105 atoms): 49 to 165 s each on 16 vCPUs (AMD EPYC, Intel Xeon).", "r²SCAN+rVV10 single point in our DFT code, with a search for lower electronic states, 15 runs (100 to 105 atoms): 89 to 973 s each on 16 vCPUs (AMD EPYC, Intel Xeon).", "search for low forms with the learned potential PET-MAD and D3(BJ), 5 runs (100 to 105 atoms): 1,196 to 3,853 s each on 16 vCPUs (AMD EPYC, Intel Xeon).", "search for low forms with the learned potential PET-MAD and D3(BJ) (105 atoms): 1,984 s on 32 vCPUs (AMD EPYC).", "rev-vdW-DF2 single point in our DFT code, with a search for lower electronic states, 4 runs (100 to 105 atoms): 50 to 147 s each on 16 vCPUs (AMD EPYC, AMD EPYC 9755).", "RPBE single point in our DFT code, with a search for lower electronic states, 4 runs (100 to 105 atoms): 32 to 88 s each on 16 vCPUs (AMD EPYC, Intel Xeon).", "HSE06-D3(BJ) single point in our DFT code, with a search for lower electronic states, 2 runs (105 atoms): 19 to 20 s each on one H200.", "ωB97M-V single point in our DFT code, with a search for lower electronic states, 2 runs (105 atoms): 43 to 47 s each on one H200.", "search for a molecule's low forms with the learned potential OrbMol-v2, 6 runs (2 to 5 atoms): 9 to 18 s each on 8 vCPUs (AMD EPYC, Intel Xeon).", "r²SCAN+rVV10 relaxation of a molecule in our DFT code, with the learned potential OrbMol-v2 choosing the steps, 6 runs (2 to 5 atoms): 12 to 26 s each on 16 vCPUs (AMD EPYC).", "r²SCAN+rVV10 single point of a molecule in our DFT code, with a search for lower electronic states, 6 runs (2 to 5 atoms): 31 to 66 s each on 8 vCPUs (AMD EPYC).", "rev-vdW-DF2 single point of a molecule in our DFT code, with a search for lower electronic states, 6 runs (2 to 5 atoms): 18 to 26 s each on 8 vCPUs (AMD EPYC).", "RPBE single point of a molecule in our DFT code, with a search for lower electronic states, 6 runs (2 to 5 atoms): 9 to 14 s each on 8 vCPUs (AMD EPYC).", "HSE06-D3(BJ) single point of a molecule in our DFT code, with a search for lower electronic states, 4 runs (2 to 5 atoms): 17 to 28 s each on 8 vCPUs (AMD EPYC).", "ωB97M-V single point of a molecule in our DFT code, with a search for lower electronic states, 4 runs (2 to 5 atoms): 60 to 99 s each on 8 vCPUs (AMD EPYC).", "HSE06-D3(BJ) single point in our DFT code, with a search for lower electronic states, 2 runs (100 atoms): 699 to 877 s each on 16 vCPUs (Intel Xeon).", "ωB97M-V single point in our DFT code, with a search for lower electronic states, 2 runs (100 atoms): 3,264 to 3,282 s each on 16 vCPUs (Intel Xeon).", "HSE06-D3(BJ) single point of a molecule in our DFT code, with a search for lower electronic states, 2 runs (5 atoms): 11 to 14 s each on one H200.", "ωB97M-V single point of a molecule in our DFT code, with a search for lower electronic states, 2 runs (5 atoms): 16 to 17 s each on one H100."]}